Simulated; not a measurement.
{"formula": "ZrTiN", "space_group": "C2/m", "property": "Bader charges", "method": {"name": "r²SCAN, with Bader's analysis of the density", "program": "our DFT code", "known_error": "In our tests on over 100 crystals, our DFT code's and VASP's mean charges of an element differed by 0.01 e in the median, and by about 0.3 e at most, in perchlorates, where our DFT code's match a calculation with all the electrons."}, "notes": ["A Bader charge is not an oxidation state: in a salt it's usually smaller, and in an alloy it also counts how the atoms share the space.", "Our own script averages the atoms' charges, and gives any maximum of the density on a bond between two like atoms of a non-metal or metalloid to those atoms.", "Electrons between the atoms, as in an electride, count as an atom's unless the density has a maximum there."], "caution": "The crystal's structure or ground state is in some doubt; see the notes after the results.", "structure": {"cell": {"a": 11.296, "b": 3.152, "c": 5.405, "beta": 116.18}, "sites": [["Zr", "4i", 0.1202, 0, 0.303], ["Ti", "4i", 0.3601, 0, 0.1863], ["N", "4i", 0.2486, 0, 0.762]], "relaxed_in": "r²SCAN", "starting_structure": "a calculated one from the Alexandria database"}, "values": {"mean_charges_e": {"Zr": 0.91, "Ti": 1.01, "N": -1.92}, "mean_basin_volumes_Å3": {"Zr": 18.0, "Ti": 13.2, "N": 11.9}}, "ground_state": {"method": "r²SCAN", "program": "our DFT code", "energy_above_hull_meV_per_atom": 61, "magnetic_order": "ferromagnetic", "kind_of_order_is_decided_in_this_method": false}, "notes_on_the_results": {"notes": ["The remaining notes are on the crystal's structure and ground state.", "The magnetic order is undecided, since the lowest states are too close to rank with confidence. DFT often gives a metal weak moments that the real one lacks, so this one's may not be real."]}, "run_times": {"this_property": ["Our DFT code, r²SCAN single point with Bader charges (6 atoms, 1,125 k-points, spin-polarised): 30 s on 16 vCPUs (AMD EPYC)."]}}